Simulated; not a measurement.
{"formula": "Ti2RhZn", "space_group": "P4/mmm", "property": "relaxed structure and formation energy", "method": {"name": "r²SCAN", "program": "dft", "known_error": "On alloys and other crystals with few anions or none in our tests, it missed measured formation enthalpies by 0.05 eV per atom and volumes by 1.5% on average. Its competing phases and elements may have used any of our builds. Put on one zero, their energies agreed within 0.13 meV per atom in nine of ten, but about one magnetic run in fifty ended in another state."}, "notes": ["A learned potential took the relaxation's first steps, and DFT finished it. No distortion of lower symmetry was looked for, except any that an order of spins or orbitals brings, so the crystal may be unstable against one.", "The hull is built from a list of measured and predicted phases of these elements, in the same method. Most of those were relaxed by a learned potential and then loosely by DFT, which in a few left the potential's cell as it was.", "In our tests the cohesive energies of 22 transition metals missed by 0.4 eV per atom on average, and a compound carries its elements' errors in proportion.", "The states at the Fermi level are averaged over about 0.1 eV.", "The formation energy is relative to ω-Ti (lower in r²SCAN than its usual form), fcc Rh and hcp Zn.", "Our list of phases has no other structure of this formula, so none was compared."], "values": {"formation_energy_eV_per_atom": -0.497, "energy_above_hull_meV_per_atom": 76, "cohesive_energy_eV_per_atom": 4.57, "band_gap_eV": 0.0, "states_at_fermi_level_per_eV_per_atom": 0.79, "unenhanced_sommerfeld_coefficient_mJ_per_K2_per_mol_of_atoms": 1.86, "density_g_per_cm3": 7.32, "volume_Å3_per_atom": 14.98, "magnetic_order": "none", "dimensions_of_bonding": 3, "is_polar": false, "nearest_neighbours_Å": {"Ti–Rh": 2.67, "Ti–Zn": 2.71}, "neighbours": {"Ti": "4 Rh at 2.67 Å, 4 Zn at 2.71 Å and 6 Ti (1 at 2.99, 1 at 3.11 and 4 at 3.13 Å)", "Rh": "8 Ti at 2.67 Å, 2 Zn at 3.05 Å and 4 Rh at 3.13 Å", "Zn": "8 Ti at 2.71 Å, 2 Rh at 3.05 Å and 4 Zn at 3.13 Å"}, "lowest_mixture_of_other_formulas": [{"formula": "Ti2Rh", "space_group": "I4/mmm", "share_of_atoms": 0.536, "formation_energy_eV_per_atom": -0.667, "structure_is_from": "the Materials Project"}, {"formula": "TiZn2", "space_group": "P6_3/mmc", "share_of_atoms": 0.321, "formation_energy_eV_per_atom": -0.29, "structure_is_from": "the Materials Project"}, {"formula": "TiRh2Zn", "space_group": "Fm-3m", "share_of_atoms": 0.143, "formation_energy_eV_per_atom": -0.856, "structure_is_from": "the Materials Project"}], "energy_above_that_mixture_meV_per_atom": 76}, "structure": {"cell": {"a": 3.135, "c": 6.098}, "sites": [["Ti", "2g", 0, 0, 0.2454], ["Rh", "1c", 0.5, 0.5, 0], ["Zn", "1d", 0.5, 0.5, 0.5]], "relaxed_in": "r²SCAN", "before_relaxation": {"source": "a calculated one from the Alexandria database", "space_group": "P4/mmm", "cell": {"a": 3.166, "c": 6.095}, "sites": [["Ti", "2g", 0, 0, 0.2452], ["Rh", "1c", 0.5, 0.5, 0], ["Zn", "1d", 0.5, 0.5, 0.5]]}}, "notes_on_the_results": {"notes": ["No lower state came from starting with parallel or opposed spins. The first, coarse run had moments, which died in the relaxation."]}, "run_times": {"relaxation_and_ground_state": ["The learned potential PET-MAD, first guess at the structure, which DFT may not use (4 atoms): 12 s on 4 vCPUs (AMD EPYC).", "r²SCAN single point, 16 runs: from 5 s (4 atoms, 512 k-points, light settings) to 32 s (8 atoms, 256 k-points, spin-polarised, light settings) on 4 vCPUs, summing to 3.0 min.", "r²SCAN relaxation, 2 runs (4 atoms, 640 k-points, spin-polarised, 6 steps): 17 to 19 s each on 4 vCPUs (AMD EPYC).", "r²SCAN relaxation (4 atoms, 3,388 k-points, 5 steps): 12 s on 16 vCPUs (AMD EPYC).", "r²SCAN single point with band energies (4 atoms, 810 k-points, bands at 325 k-points): 9 s on 4 vCPUs (AMD EPYC).", "Together these used 19 vCPU-minutes."]}}